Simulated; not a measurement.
{"formula": "AgAs2O6", "space_group": "C2/m", "property": "magnetic ground state among collinear orders", "method": {"name": "r²SCAN", "program": "dft", "known_error": "On insulators without a U in our tests, it told rightly whether a magnet has a net moment or is an antiferromagnet in 124 of 135, missed measured ordered moments by 0.4 μB on average, and gave an order to 9 of 22 that really have none. Its competing phases and elements may have used one too. Put on one zero, their energies agreed within 0.13 meV per atom in nine of ten, but about one magnetic run in fifty ended in another state."}, "notes": ["The moments are spins alone, and a site's is that within a sphere whose radius is about 0.4 of its atom's shortest bond.", "A label such as O1 counts that element's sites, in the structure's order."], "caution": "Some of these results are doubtful; see the notes after them.", "values": {"magnetic_order": "antiferromagnetic", "kind_of_order_is_decided_in_this_method": false, "net_moment_μB_per_formula_unit": 0.0, "site_moments_μB": {"Ag": [0.46, -0.46], "O1": [0.07, -0.07], "O2": [0.04, -0.04]}, "list_of_orders": [{"order": "parallel spins", "energy_meV_per_magnetic_atom": 0}, {"order": "spins opposed in half of the Ag–Ag pairs at 4.83 Å and 2/3 at 4.86 Å", "energy_meV_per_magnetic_atom": 4.6}, {"order": "the ground state's order (spins opposed in all of the Ag–Ag pairs at 4.83 Å and 2/3 at 4.86 Å)", "energy_meV_per_magnetic_atom": 8.4}, {"order": "spins opposed in none of the Ag–Ag pairs at 4.83 Å and 1/3 at 4.86 Å", "energy_meV_per_magnetic_atom": 9.7}]}, "structure": {"cell": {"a": 4.834, "b": 8.463, "c": 4.86, "beta": 95.47}, "sites": [["Ag", "2a", 0, 0, 0], ["As", "4h", 0, 0.3299, 0.5], ["O", "4i", 0.3567, 0, 0.2917], ["O", "8j", 0.2088, 0.1877, 0.7113]], "relaxed_in": "r²SCAN", "starting_structure": "a calculated one, made by putting other elements into a structure from the Materials Project or the Crystallography Open Database and relaxing it with the learned potential PET-OMat"}, "ground_state": {"method": "r²SCAN", "program": "dft", "energy_above_hull_meV_per_atom": 7}, "notes_on_the_results": {"notes": ["By their coarse meshes of k-points, the list's energies can be several meV off.", "In a separate calculation of its elastic constants at 0 K, a strain lowered the structure's energy, so it came out mechanically unstable. These values are for it undistorted.", "The crystal's relaxation began in space group P-31m with 9 atoms in the primitive cell, and didn't keep that symmetry.", "The crystal lies 7 meV per atom above another structure of this formula, one from our own calculations in space group C2/c.", "The magnetic order is undecided, since the states that were compared may fill their orbitals differently. The values are for the one that ends lowest. Spins are parallel out to 4.83 Å, and opposed in all of the Ag–Ag pairs at 4.87 Å and in all at 6.52 Å.", "This is the lowest state found from eight collinear starts. The list's distances and energies, per Ag, are from rougher runs with fewer k-points, on the structure to which parallel spins first relaxed. With the two compared states relaxed and with the full k-points, this state lies 52 meV per Ag below parallel spins. The list leaves out further states, from +34 up.", "This order ends lower than in the list, after a relaxation that strains the crystal by up to 5.0% and shifts atoms by up to 0.10 Å.", "This order drops a symmetry axis through the Ag ions, whose partly filled d level can then take a filling of its orbitals that parallel spins may have missed. So its difference from parallel spins may not be a coupling of the spins, and the order is in doubt.", "Parallel spins gain 11.7 meV per Ag by a distortion that changes the crystal's symmetry, to which an opposed order led, and the comparison allows for that.", "Without a U, the gap in r²SCAN of a compound with moments on an open d shell can be several times too narrow."]}}